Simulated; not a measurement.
{"formula": "Si3N4", "space_group": "P31c", "property": "a dopant's or impurity's charge states, levels and formation energy", "of": {"defect": "Ir on Si's site", "site": ["Si", "6c", 0.082, 0.5124, 0]}, "series": ["Guests on Si's site in Si3N4 (P31c)", "Ir on Si's site in different crystals"], "results": {"r²SCAN": {"method": {"name": "r²SCAN supercell at one k-point, searched from several starting structures in PBEsol, corrected for its size, and set against HSE06's band edges", "program": "VASP 6.6.1 for the supercells and the alignment of the band edges, and our DFT code for the host's permittivities, gap in HSE06 and competing phases, with our own scripts for the search, the relaxations and the size correction", "known_error": "As it's run here, against 33 measured levels of 4d and 5d metals on a site (21 in Si or Ge), this method was 0.18 eV off on average, or 14% of the gap (35% at worst), and mostly too high, where guessing mid-gap is 26% off. Any that it didn't find in the gap (5) count as at its edge. That passed our mark. The tests of the method as it's run here weren't blind: the calculation, and our rules for which values count, were refined after results on those cases had been seen, though nothing was fitted to them. Formation energies were checked only for 8 interstitial 3d metals in Si, and were 0.43 eV (16%) from measured ones on average, and mostly too low.", "formation_energies": "They are VASP's, all lowered by 0.14 eV, which is our DFT code's difference from it on single points at a charge of 0, each with its own elements. That is because VASP's PAW files here are lighter."}, "values": {"host_band_gap_in_HSE06_eV": 6.13, "stable_charges": [2, 1, 0, -1, -2, -3, -4, -5], "transition_levels": [{"charges": "+2/+1", "above_valence_band_eV": 0.06, "below_conduction_band_eV": 6.07}, {"charges": "+1/0", "above_valence_band_eV": 2.3, "below_conduction_band_eV": 3.83}, {"charges": "0/-1", "above_valence_band_eV": 3.39, "below_conduction_band_eV": 2.74}, {"charges": "-1/-2", "above_valence_band_eV": 4.33, "below_conduction_band_eV": 1.8}, {"charges": "-2/-3", "above_valence_band_eV": 4.5, "below_conduction_band_eV": 1.63}, {"charges": "-3/-4", "above_valence_band_eV": 5.01, "below_conduction_band_eV": 1.12}, {"charges": "-4/-5", "above_valence_band_eV": 5.59, "below_conduction_band_eV": 0.54}], "formation_energy_with_fermi_level_at_valence_band_top_eV": {"+2": 3.48, "+1": 3.54, "0": 5.85, "-1": 9.24, "-2": 13.57, "-3": 18.07, "-4": 23.08, "-5": 28.67}, "formation_energy_with_fermi_level_in_mid_gap_eV": 5.85, "growth_for_these_energies": {"favours_the_defect": "most", "chemical_potentials_from_elements_at_0_K_eV": {"Ir": -0.07, "Si": -1.6}, "in_equilibrium_with": ["N₂ gas at 1000 K and 1 bar", "solid Ir₃Si₂ (structure by analogy)"]}, "unpaired_electrons": {"+2": 1, "+1": 0, "0": 1, "-1": null, "-2": 1, "-3": 0, "-4": 1, "-5": 0}, "further_charges_may_be_stable": true}, "bader_charges": {"method": "Bader's partition of r²SCAN's density in our DFT code, on VASP's structures and spins, in units of e. They are usually much smaller than formal charges.", "by_the_cell's_charge": {"+2": {"guest": 1.57, "atom_that_it_replaces": 3.21, "nearest_neighbours": [{"element": "N", "count": 4, "mean_charge": -1.76, "in_the_perfect_crystal": -2.41}]}, "+1": {"guest": 1.49, "atom_that_it_replaces": 3.21, "nearest_neighbours": [{"element": "N", "count": 4, "mean_charge": -1.85, "in_the_perfect_crystal": -2.41}]}, "0": {"guest": 1.28, "atom_that_it_replaces": 3.21, "nearest_neighbours": [{"element": "N", "count": 4, "mean_charge": -1.98, "in_the_perfect_crystal": -2.41}]}, "−1": {"guest": 1.0, "atom_that_it_replaces": 3.21, "nearest_neighbours": [{"element": "N", "count": 5, "mean_charge": -2.12, "in_the_perfect_crystal": -2.41}]}, "−2": {"guest": 0.63, "atom_that_it_replaces": 3.21, "nearest_neighbours": [{"element": "N", "count": 5, "mean_charge": -2.18, "in_the_perfect_crystal": -2.41}]}, "−3": {"guest": 0.1, "atom_that_it_replaces": 3.21, "nearest_neighbours": [{"element": "Si", "count": 1, "mean_charge": 3.0, "in_the_perfect_crystal": 3.21}, {"element": "N", "count": 4, "mean_charge": -2.14, "in_the_perfect_crystal": -2.41}]}, "−4": {"guest": -0.33, "atom_that_it_replaces": 3.21, "nearest_neighbours": [{"element": "Si", "count": 2, "mean_charge": 3.02, "in_the_perfect_crystal": 3.21}, {"element": "N", "count": 4, "mean_charge": -2.2, "in_the_perfect_crystal": -2.41}]}, "−5": {"guest": -0.86, "atom_that_it_replaces": 3.21, "nearest_neighbours": [{"element": "Si", "count": 2, "mean_charge": 2.93, "in_the_perfect_crystal": 3.21}, {"element": "N", "count": 4, "mean_charge": -2.21, "in_the_perfect_crystal": -2.41}]}}}, "second_code": {"method": "Our DFT code repeated the stable states in r²SCAN as single points on VASP's structures and spins, with its own PAW files and its own energies of the elements. It then searched each for a lower electronic state, with the spin free and the atoms held. The structures, the band edges, any change in a larger supercell and any hydrogen-like estimate are taken from the first calculation, so those aren't checked.", "levels_above_valence_band": {"(+2/+1)": {"VASP_eV": 0.06, "dft_eV": 0.07, "difference_as_percent_of_the_gap": 0.2}, "(+1/0)": {"VASP_eV": 2.3, "dft_eV": 2.37, "difference_as_percent_of_the_gap": 1.0}, "(0/−1)": {"VASP_eV": 3.39, "dft_eV": 3.42, "difference_as_percent_of_the_gap": 0.5}, "(−1/−2)": {"VASP_eV": 4.33, "dft_eV": 4.33, "difference_as_percent_of_the_gap": 0.0}, "(−2/−3)": {"VASP_eV": 4.5, "dft_eV": 4.49, "difference_as_percent_of_the_gap": -0.2}, "(−3/−4)": {"VASP_eV": 5.01, "dft_eV": 4.98, "difference_as_percent_of_the_gap": -0.4}, "(−4/−5)": {"VASP_eV": 5.59, "dft_eV": 5.54, "difference_as_percent_of_the_gap": -0.8}}, "formation_energy_from_the_elements_in_mid_gap": {"VASP_eV": 7.51, "dft_eV": 7.37, "difference_as_percent": -1.9}, "search_by_charge": {"+2": "It found no state more than 0.05 eV lower.", "+1": "It found no state more than 0.05 eV lower.", "0": "It found no state more than 0.05 eV lower.", "−1": "It found no state more than 0.05 eV lower.", "−2": "It found no state more than 0.05 eV lower.", "−3": "It found no state more than 0.05 eV lower.", "−4": "It found no state more than 0.05 eV lower.", "−5": "It found no state more than 0.05 eV lower."}}, "g0w0": {"method": "Our DFT code ran G₀W₀ from r²SCAN, without spin–orbit coupling, on the host's own cell, with a k-mesh of 3×2×2, and on the defect's closed shells, with the supercell's 84 sites and one k-point. A closed shell's quasiparticle gives the level with the atoms held, and our own code corrects that for the cell's size, taking its charge as a point. VASP's energy of the relaxation that follows is added where an electron leaves, and subtracted where one arrives. A level that takes several electrons at once is the mean of its steps. These levels weren't converged in the cell's size or checked against measurements, and a d or f level can depend strongly on the functional from which G₀W₀ starts.", "host's_gap_eV": 6.94, "levels": {"(+2/+1)": {"r²SCAN's_level_as_percent_of_HSE06's_gap": 1, "G₀W₀'s_level_above_its_valence_band_eV": -0.12, "as_percent_of_its_gap": -2, "steps": [{"from_charge": 1, "to_charge": 2, "G₀W₀'s_level_with_the_atoms_held_eV": -0.34, "r²SCAN's_relaxation_energy_eV": 0.22}]}, "(+1/0)": {"r²SCAN's_level_as_percent_of_HSE06's_gap": 38, "G₀W₀'s_level_above_its_valence_band_eV": 2.43, "as_percent_of_its_gap": 35, "steps": [{"from_charge": 1, "to_charge": 0, "G₀W₀'s_level_with_the_atoms_held_eV": 3.19, "r²SCAN's_relaxation_energy_eV": 0.76}]}, "(0/−1)": {"r²SCAN's_level_as_percent_of_HSE06's_gap": 55, "G₀W₀'s_level_above_its_valence_band_eV": 3.6, "as_percent_of_its_gap": 52, "steps": [{"from_charge": -1, "to_charge": 0, "G₀W₀'s_level_with_the_atoms_held_eV": 2.76, "r²SCAN's_relaxation_energy_eV": 0.83}]}, "(−1/−2)": {"r²SCAN's_level_as_percent_of_HSE06's_gap": 71, "G₀W₀'s_level_above_its_valence_band_eV": 4.55, "as_percent_of_its_gap": 66, "steps": [{"from_charge": -1, "to_charge": -2, "G₀W₀'s_level_with_the_atoms_held_eV": 5.5, "r²SCAN's_relaxation_energy_eV": 0.95}]}, "(−2/−3)": {"r²SCAN's_level_as_percent_of_HSE06's_gap": 73, "G₀W₀'s_level_above_its_valence_band_eV": 4.79, "as_percent_of_its_gap": 69, "steps": [{"from_charge": -3, "to_charge": -2, "G₀W₀'s_level_with_the_atoms_held_eV": 3.58, "r²SCAN's_relaxation_energy_eV": 1.2}]}, "(−3/−4)": {"r²SCAN's_level_as_percent_of_HSE06's_gap": 82, "G₀W₀'s_level_above_its_valence_band_eV": 5.3, "as_percent_of_its_gap": 76, "steps": [{"from_charge": -3, "to_charge": -4, "G₀W₀'s_level_with_the_atoms_held_eV": 6.18, "r²SCAN's_relaxation_energy_eV": 0.88}]}, "(−4/−5)": {"r²SCAN's_level_as_percent_of_HSE06's_gap": 91, "G₀W₀'s_level_above_its_valence_band_eV": 5.92, "as_percent_of_its_gap": 85, "steps": [{"from_charge": -5, "to_charge": -4, "G₀W₀'s_level_with_the_atoms_held_eV": 4.91, "r²SCAN's_relaxation_energy_eV": 1.02}]}}}}, "HSE06": {"method": {"name": "HSE06 supercell at one k-point, with the atoms relaxed from where r²SCAN left them after a search in PBEsol, and corrected for its size", "program": "Our DFT code, after the semilocal runs in VASP 6.6.1, with our own scripts for the search, the relaxations and the size correction", "known_error": "As it's run here, against 33 measured levels of 4d and 5d metals on a site (21 in Si or Ge), this method was 0.12 eV off on average, or 10% of the gap (32% at worst), and mostly too high, where guessing mid-gap is 26% off. Any that it didn't find in the gap (6) count as at its edge. That passed our mark. The tests of the method as it's run here weren't blind: the calculation, and our rules for which values count, were refined after results on those cases had been seen, though nothing was fitted to them."}, "values": {"host_band_gap_eV": 6.13, "stable_charges": [1, 0, -1, -2, -3, -4, -5], "transition_levels": [{"charges": "+1/0", "above_valence_band_eV": 2.15, "below_conduction_band_eV": 3.98}, {"charges": "0/-1", "above_valence_band_eV": 3.2, "below_conduction_band_eV": 2.93}, {"charges": "-1/-2", "above_valence_band_eV": 4.29, "below_conduction_band_eV": 1.84}, {"charges": "-2/-3", "above_valence_band_eV": 4.5, "below_conduction_band_eV": 1.63}, {"charges": "-3/-4", "above_valence_band_eV": 4.99, "below_conduction_band_eV": 1.14}, {"charges": "-4/-5", "above_valence_band_eV": 5.44, "below_conduction_band_eV": 0.7}], "capture_of_a_carrier": {"charge_before": -1, "captures": "hole", "zero_phonon_line_eV": 3.2, "relaxation_energy_eV": 0.81, "mean_phonon_energy_meV": 86, "huang_rhys_factor": 9.4, "classical_barrier_to_nonradiative_capture_eV": 1.79, "emission_peak_if_radiative_eV": 2.4, "emission_width_at_300_K_eV": 0.64}}}, "DD-RSH-CAM": {"method": {"name": "DD-RSH-CAM supercell at one k-point, with the atoms relaxed from where r²SCAN left them after a search in PBEsol, and corrected for its size", "program": "Our DFT code, after the semilocal runs in VASP 6.6.1, with our own scripts for the search, the relaxations and the size correction", "known_error": "As it's run here, against 31 measured levels of 4d and 5d metals on a site (21 in Si or Ge), this method was 0.17 eV off on average, or 13% of the gap (32% at worst), and mostly too high, where guessing mid-gap is 25% off. Any that it didn't find in the gap (6) count as at its edge. That passed our mark. It gave no value for 2 more. The tests of the method as it's run here weren't blind: the calculation, and our rules for which values count, were refined after results on those cases had been seen, though nothing was fitted to them."}, "values": {"host_band_gap_eV": 7.26, "stable_charges": [2, 1, 0, -1, -2, -3, -4, -5], "transition_levels": [{"charges": "+2/+1", "above_valence_band_eV": 0.22, "below_conduction_band_eV": 7.05}, {"charges": "+1/0", "above_valence_band_eV": 2.64, "below_conduction_band_eV": 4.62}, {"charges": "0/-1", "above_valence_band_eV": 3.82, "below_conduction_band_eV": 3.44}, {"charges": "-1/-2", "above_valence_band_eV": 4.92, "below_conduction_band_eV": 2.34}, {"charges": "-2/-3", "above_valence_band_eV": 5.42, "below_conduction_band_eV": 1.84}, {"charges": "-3/-4", "above_valence_band_eV": 5.68, "below_conduction_band_eV": 1.58}, {"charges": "-4/-5", "above_valence_band_eV": 6.24, "below_conduction_band_eV": 1.02}], "capture_of_a_carrier": {"charge_before": -1, "captures": "hole", "zero_phonon_line_eV": 3.82, "relaxation_energy_eV": 0.82, "mean_phonon_energy_meV": 89, "huang_rhys_factor": 9.2, "classical_barrier_to_nonradiative_capture_eV": 2.72, "emission_peak_if_radiative_eV": 2.99, "emission_width_at_300_K_eV": 0.66}}}}, "formation_energy_from_the_elements_in_mid_gap": {"about": "The guest comes from its element at 0 K, and any atom that it replaces returns to its own, so no compound limits their chemical potentials. The Fermi level is in the middle of HSE06's gap, and each method has its own lowest charge there. The elements have r²SCAN's structures and magnetic orders in each method, but for weak moments and moves worth under 0.05 eV, and any change that r²SCAN found in a larger supercell is added in each. Unless it's noted otherwise, the r²SCAN and rev-vdW-DF2 values are VASP's, shifted by our DFT code's difference from it on single points in r²SCAN. The HSE06 value comes from the same code and supercells as its levels, with no dispersion forces. The rev-vdW-DF2 value comes from single points in VASP on r²SCAN's structures and spins, at each charge within 0.5 eV of the lowest in r²SCAN. HSE06's and rev-vdW-DF2's formation energies haven't been checked against measurements. HSE06's value rests on elemental Ir, and a hybrid is poorly suited to a metal with partly filled d bands.", "r²SCAN": {"program": "VASP, shifted towards our DFT code", "charge": 0, "energy_eV": 7.37}, "HSE06": {"program": "our DFT code", "charge": 0, "energy_eV": 7.14, "by_charge_with_fermi_level_at_valence_band_top_eV": {"+1": 4.99, "0": 7.14, "−1": 10.34, "−2": 14.63, "−3": 19.13, "−4": 24.12, "−5": 29.56}}, "rev-vdW-DF2": {"program": "VASP, shifted towards our DFT code", "charge": 0, "energy_eV": 7.3}, "agreement": {"on_the_sign": "they agree", "spread_eV": 0.23, "spread_as_percent_of_the_mean_size": 3}}, "explaining_quantities": {"about": "These are for the first supercell, and the charges that came out stable, except those whose energy is only an estimate. Each functional relaxes from the last one's structure, and stops once it's predicted to gain under 8 meV more (16 in r²SCAN, after its first step), so distances may be a few hundredths of an Å off its own minimum, or still the last one's. One k-point can split bonds that should be equal, by as much as 6% for a soft centre in a narrow gap, and so a splitting of that size doesn't show a real distortion. A guest's move off its site may be false too. Orbitals are Kohn–Sham ones at the supercell's one k-point, which misses the band edges, and count from that functional's own valence-band top with no correction for the cell's charge, so they aren't transition levels. The nearest atoms needn't all be bonded.", "host_band_edges_on_r²SCAN's_structure_with_the_mean_potentials_aligned": {"r²SCAN": {"valence_band_top_eV": 0.0, "conduction_band_bottom_eV": 5.33}, "HSE06": {"valence_band_top_eV": -0.71, "conduction_band_bottom_eV": 5.42}}, "host_static_permittivity_in_r²SCAN_principal_values": [7.6, 7.8, 7.8], "r²SCAN": {"moments_and_shares": "within VASP's atomic spheres", "nearest_atoms_of_the_replaced_atom_Å": {"N": [1.73, 1.74, 1.74, 1.75]}, "by_charge": {"+2": {"nearest_atoms_Å": {"N": [1.85, 1.88, 1.92, 2.01]}, "guest_off_its_site_Å": 0.29, "largest_move_of_a_host_atom_Å": 0.26, "the_cell's_moment_μB": 1, "moment_on_the_guest_μB": 0.21, "highest_filled_orbital": {"eV": -0.2, "percent_on_the_guest": 19}, "lowest_empty_orbital": {"eV": -0.06, "percent_on_the_guest": 30}}, "+1": {"nearest_atoms_Å": {"N": [1.85, 1.89, 1.91, 2.05]}, "guest_off_its_site_Å": 0.32, "largest_move_of_a_host_atom_Å": 0.24, "the_cell's_moment_μB": 0, "highest_filled_orbital": {"eV": -0.03, "percent_on_the_guest": 36}, "lowest_empty_orbital": {"eV": 2.0, "percent_on_the_guest": 60}}, "0": {"nearest_atoms_Å": {"N": [1.89, 1.97, 1.99, 2.06, 2.33]}, "guest_off_its_site_Å": 0.35, "largest_move_of_a_host_atom_Å": 0.35, "the_cell's_moment_μB": 1, "moment_on_the_guest_μB": 0.55, "highest_filled_orbital": {"eV": 1.59, "percent_on_the_guest": 58}, "lowest_empty_orbital": {"eV": 2.6, "percent_on_the_guest": 66}}, "-1": {"is_settled": false, "nearest_atoms_Å": {"N": [1.9, 2.04, 2.08, 2.11, 2.3]}, "guest_off_its_site_Å": 0.42, "largest_move_of_a_host_atom_Å": 0.47, "the_cell's_moment_μB": 0, "highest_filled_orbital": {"eV": 2.25, "percent_on_the_guest": 66}, "lowest_empty_orbital": {"eV": 3.35, "percent_on_the_guest": 66}}, "-2": {"nearest_atoms_Å": {"N": [2.04, 2.1, 2.13, 2.16, 2.27], "Si": [2.52, 2.54]}, "guest_off_its_site_Å": 0.48, "largest_move_of_a_host_atom_Å": 0.69, "the_cell's_moment_μB": 1, "moment_on_the_guest_μB": 0.55, "highest_filled_orbital": {"eV": 2.57, "percent_on_the_guest": 71}, "lowest_empty_orbital": {"eV": 3.77, "percent_on_the_guest": 71}}, "-3": {"nearest_atoms_Å": {"N": [2.0, 2.06, 2.07, 2.27], "Si": [2.31]}, "guest_off_its_site_Å": 0.62, "largest_move_of_a_host_atom_Å": 1.06, "the_cell's_moment_μB": 0, "highest_filled_orbital": {"eV": 2.03, "percent_on_the_guest": 64}, "lowest_empty_orbital": {"eV": 3.2, "percent_on_the_guest": 64}}, "-4": {"nearest_atoms_Å": {"N": [2.04, 2.15, 2.18, 2.3], "Si": [2.27, 2.4]}, "guest_off_its_site_Å": 0.72, "largest_move_of_a_host_atom_Å": 1.17, "the_cell's_moment_μB": 1, "moment_on_the_guest_μB": 0.58, "highest_filled_orbital": {"eV": 2.49, "percent_on_the_guest": 56}, "lowest_empty_orbital": {"eV": 3.6, "percent_on_the_guest": 69}}, "-5": {"nearest_atoms_Å": {"N": [2.02, 2.24, 2.32, 2.42], "Si": [2.2, 2.26]}, "guest_off_its_site_Å": 0.89, "largest_move_of_a_host_atom_Å": 1.63, "the_cell's_moment_μB": 0, "highest_filled_orbital": {"eV": 2.52, "percent_on_the_guest": 76}, "lowest_empty_orbital": {"eV": 5.58, "percent_on_the_guest": 43}}}}, "HSE06": {"moments_and_shares": "Hirshfeld's and Voronoi's, in our DFT code", "nearest_atoms_of_the_replaced_atom_Å": {"N": [1.73, 1.74, 1.74, 1.75]}, "by_charge": {"+1": {"nearest_atoms_Å": {"N": [1.83, 1.86, 1.89, 2.03, 2.28]}, "guest_off_its_site_Å": 0.34, "largest_move_of_a_host_atom_Å": 0.26, "the_cell's_moment_μB": 0, "highest_filled_orbital": {"eV": -0.07, "percent_on_the_guest": 12}, "lowest_empty_orbital": {"eV": 3.13, "percent_on_the_guest": 42}}, "0": {"nearest_atoms_Å": {"N": [1.86, 1.95, 1.96, 2.04, 2.28]}, "guest_off_its_site_Å": 0.36, "largest_move_of_a_host_atom_Å": 0.32, "the_cell's_moment_μB": 1, "moment_on_the_guest_μB": 0.57, "highest_filled_orbital": {"eV": 1.64, "percent_on_the_guest": 40}, "lowest_empty_orbital": {"eV": 3.7, "percent_on_the_guest": 48}}, "-1": {"nearest_atoms_Å": {"N": [1.87, 2.02, 2.06, 2.08, 2.26]}, "guest_off_its_site_Å": 0.42, "largest_move_of_a_host_atom_Å": 0.44, "the_cell's_moment_μB": 0, "highest_filled_orbital": {"eV": 2.3, "percent_on_the_guest": 48}, "lowest_empty_orbital": {"eV": 4.56, "percent_on_the_guest": 47}}, "-2": {"nearest_atoms_Å": {"N": [2.02, 2.08, 2.1, 2.14, 2.24]}, "guest_off_its_site_Å": 0.47, "largest_move_of_a_host_atom_Å": 0.65, "the_cell's_moment_μB": 1, "moment_on_the_guest_μB": 0.61, "highest_filled_orbital": {"eV": 2.68, "percent_on_the_guest": 53}, "lowest_empty_orbital": {"eV": 4.97, "percent_on_the_guest": 50}}, "-3": {"nearest_atoms_Å": {"N": [1.99, 2.04, 2.04, 2.26], "Si": [2.31]}, "guest_off_its_site_Å": 0.61, "largest_move_of_a_host_atom_Å": 1.04, "the_cell's_moment_μB": 0, "highest_filled_orbital": {"eV": 2.19, "percent_on_the_guest": 45}, "lowest_empty_orbital": {"eV": 4.43, "percent_on_the_guest": 46}}, "-4": {"nearest_atoms_Å": {"N": [2.03, 2.13, 2.15, 2.29], "Si": [2.27, 2.41]}, "guest_off_its_site_Å": 0.71, "largest_move_of_a_host_atom_Å": 1.16, "the_cell's_moment_μB": 1, "moment_on_the_guest_μB": 0.61, "highest_filled_orbital": {"eV": 2.69, "percent_on_the_guest": 40}, "lowest_empty_orbital": {"eV": 4.78, "percent_on_the_guest": 51}}, "-5": {"nearest_atoms_Å": {"N": [2.0, 2.24, 2.29, 2.4], "Si": [2.2, 2.25]}, "guest_off_its_site_Å": 0.88, "largest_move_of_a_host_atom_Å": 1.63, "the_cell's_moment_μB": 0, "highest_filled_orbital": {"eV": 2.52, "percent_on_the_guest": 58}, "lowest_empty_orbital": {"eV": 6.47, "percent_on_the_guest": 7}}}}, "DD-RSH-CAM": {"moments_and_shares": "Hirshfeld's and Voronoi's, in our DFT code", "nearest_atoms_of_the_replaced_atom_Å": {"N": [1.73, 1.74, 1.74, 1.75]}, "by_charge": {"+2": {"nearest_atoms_Å": {"N": [1.82, 1.84, 1.9, 1.99, 2.26]}, "guest_off_its_site_Å": 0.32, "largest_move_of_a_host_atom_Å": 0.3, "the_cell's_moment_μB": 1, "moment_on_the_guest_μB": 0.16, "highest_filled_orbital": {"eV": -0.22, "percent_on_the_guest": 1}, "lowest_empty_orbital": {"eV": 2.13, "percent_on_the_guest": 16}}, "+1": {"nearest_atoms_Å": {"N": [1.82, 1.86, 1.89, 2.03]}, "guest_off_its_site_Å": 0.34, "largest_move_of_a_host_atom_Å": 0.26, "the_cell's_moment_μB": 0, "highest_filled_orbital": {"eV": -0.11, "percent_on_the_guest": 4}, "lowest_empty_orbital": {"eV": 4.26, "percent_on_the_guest": 42}}, "0": {"nearest_atoms_Å": {"N": [1.85, 1.95, 1.96, 2.04, 2.28]}, "guest_off_its_site_Å": 0.35, "largest_move_of_a_host_atom_Å": 0.31, "the_cell's_moment_μB": 1, "moment_on_the_guest_μB": 0.59, "highest_filled_orbital": {"eV": 1.52, "percent_on_the_guest": 37}, "lowest_empty_orbital": {"eV": 4.93, "percent_on_the_guest": 48}}, "-1": {"nearest_atoms_Å": {"N": [1.87, 2.01, 2.06, 2.08, 2.26]}, "guest_off_its_site_Å": 0.41, "largest_move_of_a_host_atom_Å": 0.43, "the_cell's_moment_μB": 0, "highest_filled_orbital": {"eV": 2.29, "percent_on_the_guest": 46}, "lowest_empty_orbital": {"eV": 5.79, "percent_on_the_guest": 47}}, "-2": {"nearest_atoms_Å": {"N": [2.0, 2.08, 2.1, 2.15, 2.24]}, "guest_off_its_site_Å": 0.45, "largest_move_of_a_host_atom_Å": 0.62, "the_cell's_moment_μB": 1, "moment_on_the_guest_μB": 0.66, "highest_filled_orbital": {"eV": 2.76, "percent_on_the_guest": 52}, "lowest_empty_orbital": {"eV": 6.38, "percent_on_the_guest": 49}}, "-3": {"nearest_atoms_Å": {"N": [2.0, 2.03, 2.04, 2.27], "Si": [2.32]}, "guest_off_its_site_Å": 0.6, "largest_move_of_a_host_atom_Å": 1.03, "the_cell's_moment_μB": 0, "highest_filled_orbital": {"eV": 2.33, "percent_on_the_guest": 43}, "lowest_empty_orbital": {"eV": 5.72, "percent_on_the_guest": 47}}, "-4": {"nearest_atoms_Å": {"N": [2.02, 2.13, 2.17, 2.31], "Si": [2.26, 2.44]}, "guest_off_its_site_Å": 0.71, "largest_move_of_a_host_atom_Å": 1.15, "the_cell's_moment_μB": 1, "moment_on_the_guest_μB": 0.68, "highest_filled_orbital": {"eV": 2.74, "percent_on_the_guest": 39}, "lowest_empty_orbital": {"eV": 6.23, "percent_on_the_guest": 51}}, "-5": {"nearest_atoms_Å": {"N": [2.0, 2.26, 2.3, 2.43], "Si": [2.22, 2.27]}, "guest_off_its_site_Å": 0.89, "largest_move_of_a_host_atom_Å": 1.62, "the_cell's_moment_μB": 0, "highest_filled_orbital": {"eV": 2.48, "percent_on_the_guest": 57}, "lowest_empty_orbital": {"eV": 7.59, "percent_on_the_guest": 6}}}}}, "structure": {"host": {"relaxed_in": "r²SCAN", "relaxed_by": "our DFT code", "cell": {"a": 7.753, "c": 5.62}, "sites": [["Si", "6c", 0.082, 0.5124, 0], ["Si", "6c", 0.0863, 0.8328, 0.2922], ["N", "2a", 0, 0, 0.2929], ["N", "2b", "1/3", "2/3", 0.9444], ["N", "6c", 0.0034, 0.6852, 0.0387], ["N", "6c", 0.0456, 0.3902, 0.2727]], "starting_structure": "a calculated one from the Materials Project"}, "defect_in_r²SCAN": {"supercell_vectors_Å": [[3.876, -6.714, 5.62], [-7.753, 0.0, 5.62], [-3.876, -6.714, -5.62]], "the_16_nearest_atoms_from_the_guest_by_charge_Å": {"+2": [["N", 1.24, 1.33, -0.33], ["N", -0.07, -0.75, 1.73], ["N", -0.66, -1.12, -1.41], ["N", -1.52, 1.3, 0.21], ["N", 2.05, -1.09, 0.17], ["Si", 1.42, -1.67, 1.73], ["Si", 2.77, 0.55, 0.02], ["Si", -0.55, -2.84, -1.19], ["Si", 0.88, 3.02, 0.04], ["Si", -1.47, 2.28, 1.67], ["Si", -1.28, -0.44, -2.89], ["Si", -2.48, 1.68, -1.19], ["Si", -1.29, -0.42, 2.92], ["N", -1.58, 1.25, -2.6], ["Si", 2.36, -2.2, -1.19], ["N", 0.05, 3.1, 1.54]], "+1": [["N", 1.22, 1.36, -0.31], ["N", -0.07, -0.7, 1.75], ["N", -0.67, -1.09, -1.42], ["N", -1.54, 1.34, 0.22], ["N", 2.06, -1.06, 0.19], ["Si", 1.4, -1.63, 1.74], ["Si", 2.75, 0.58, 0.02], ["Si", -0.57, -2.8, -1.19], ["Si", 0.85, 3.02, 0.05], ["Si", -1.3, -0.4, -2.88], ["Si", -1.49, 2.3, 1.65], ["Si", -1.29, -0.37, 2.92], ["Si", -2.48, 1.72, -1.16], ["N", -1.6, 1.28, -2.59], ["Si", 2.35, -2.16, -1.18], ["N", 0.03, 3.14, 1.56]], "0": [["N", 1.23, 1.38, -0.36], ["N", -0.81, -1.2, -1.34], ["N", -0.21, -0.93, 1.75], ["N", -1.57, 1.32, 0.23], ["N", 2.03, -1.12, 0.21], ["Si", 2.68, 0.54, 0.03], ["Si", 1.31, -1.7, 1.75], ["Si", 0.82, 2.99, 0.07], ["Si", -1.33, -0.49, -2.81], ["Si", -0.65, -2.87, -1.14], ["Si", -1.52, 2.23, 1.66], ["Si", -2.52, 1.65, -1.13], ["Si", -1.33, -0.47, 2.92], ["N", -1.65, 1.2, -2.56], ["Si", 2.29, -2.23, -1.14], ["N", -0.01, 3.09, 1.59]], "-1, not settled": [["N", 1.2, 1.41, -0.42], ["N", -0.98, -1.27, -1.25], ["N", -1.61, 1.3, 0.22], ["N", -0.39, -1.16, 1.72], ["N", 1.97, -1.16, 0.23], ["Si", 2.59, 0.51, 0.03], ["Si", 1.17, -1.74, 1.74], ["Si", 0.74, 2.96, 0.08], ["Si", -1.4, -0.55, -2.74], ["Si", -1.58, 2.17, 1.66], ["Si", -0.76, -2.91, -1.11], ["Si", -2.59, 1.6, -1.11], ["Si", -1.41, -0.56, 2.89], ["N", -1.74, 1.14, -2.55], ["Si", 2.19, -2.27, -1.12], ["N", -0.09, 3.07, 1.59]], "-2": [["N", 1.13, 1.42, -0.93], ["N", -1.66, 1.29, 0.01], ["N", -0.48, -1.32, 1.59], ["N", -0.8, -1.18, -1.62], ["N", 1.96, -1.13, -0.01], ["Si", 1.14, -1.68, 1.5], ["Si", 2.46, 0.58, -0.26], ["Si", 0.72, 2.9, -0.25], ["Si", -1.59, 2.2, 1.41], ["Si", -1.44, -0.52, 2.67], ["Si", -0.75, -2.81, -1.4], ["Si", -2.57, 1.64, -1.35], ["Si", -1.38, -0.49, -3.01], ["N", -0.09, 3.09, 1.3], ["Si", 2.15, -2.22, -1.37], ["N", -1.7, 1.21, 2.83]], "-3": [["N", 0.02, -1.6, 1.2], ["N", -1.2, 1.63, -0.39], ["N", 1.39, 1.29, -0.84], ["N", -0.19, -1.04, -2.01], ["Si", -0.82, -0.27, 2.14], ["Si", 1.76, -1.62, 1.06], ["Si", -1.13, 2.38, 1.1], ["N", 2.71, -1.12, -0.34], ["Si", 2.91, 0.59, -0.55], ["Si", 1.12, 2.93, -0.55], ["N", -1.36, 1.42, 2.51], ["Si", -0.22, -2.68, -1.82], ["Si", -2.1, 1.82, -1.77], ["N", -2.47, -0.97, 2.0], ["N", 0.36, 3.27, 0.98], ["Si", -0.85, -0.37, -3.36]], "-4": [["N", -0.06, -1.58, 1.28], ["N", -1.27, 1.67, -0.47], ["N", 1.42, 1.36, -0.95], ["Si", -0.88, -0.22, 2.08], ["N", -0.25, -0.95, -2.08], ["Si", 1.67, -1.44, 0.93], ["Si", -1.16, 2.43, 1.0], ["N", 2.81, -1.06, -0.42], ["Si", 2.91, 0.66, -0.63], ["N", -1.38, 1.5, 2.43], ["Si", -0.25, -2.58, -1.89], ["Si", 1.12, 2.97, -0.64], ["N", -2.53, -0.91, 1.95], ["Si", -2.14, 1.9, -1.84], ["N", -1.07, -3.24, -0.52], ["N", 0.34, 3.33, 0.89]], "-5": [["N", 1.32, -0.94, -1.2], ["Si", -0.82, 0.06, -2.04], ["N", -1.15, 1.69, 0.9], ["Si", -0.01, -2.21, -0.44], ["N", 1.66, 1.59, 0.29], ["N", 0.55, -0.22, 2.34], ["Si", -2.05, 2.06, -0.44], ["N", -1.37, 1.73, -2.0], ["N", 2.93, -0.83, 0.98], ["Si", 1.87, -1.19, 2.31], ["Si", 3.1, 0.87, 0.69], ["Si", 2.73, -1.78, -0.5], ["N", -0.9, -3.06, 0.9], ["N", 0.29, -0.29, -3.39], ["N", 1.54, -3.1, -0.33], ["N", -2.38, -0.69, -2.44]]}}}, "notes": {"on all the methods": ["Charges from +3 to −5 were calculated, in a supercell of 84 atoms whose images lie 9.6 Å apart. There, at one mean-value k-point, away from Γ, VASP relaxed 203 defect structures with PBEsol, and then, with r²SCAN, the best at each charge that the defect held. A relaxation stops, often at its first step in the second functional, once it is predicted to gain under 4 meV more in the first or 8 meV in the second (16 after its first step), and that gain is counted. One that runs out of steps may have up to 50 meV left. The size correction (after Kumagai and Oba) uses a static permittivity of 7.6 to 7.8 by axis. Of the structures in PBEsol, 72 began from random distortions on the reported site, at charges of +2, +1, 0, −1, −2, −3, −4 and −5. Where PBEsol left other forms near the best there, the lowest few were relaxed in r²SCAN too. Last, five in PBEsol began from the best structure of a nearby charge. That stage found no clearly lower state that is counted. Each of two sites of Si had its own search through the charges. The numbers here are for the site Si1, on which the defect costs least in r²SCAN, to within 0.05 eV, at a charge of 0.", "With r²SCAN, VASP also ran the states that are stable or nearly so in a larger supercell, of 168 atoms whose images lie 13.4 Å apart, but at a charge of +2, a carrier that was held in the first cell didn't stay localised there by our test, which can be too strict. So they all keep the first cell's energies, of which that state's is less sure than usual.", "The levels on the other site are only for information, and are from r²SCAN's energies, counted from HSE06's valence-band top. On Si2 it costs 0.82 eV more in mid-gap, and has (+2/+1) at 0.19 eV; (+1/0) at 2.08 eV; (0/−1) at 3.02 eV; (−1/−2) at 4.09 eV; (−2/−3) at 4.11 eV; (−3/−5) at 5.24 eV.", "Only the nearest neighbours are listed, so longer bonds may be left out.", "An element's sites are numbered in the order in which the structure lists them.", "Every value leaves out spin–orbit coupling, which in r²SCAN hardly changes the host's gap. It is strong in the 5d shell of Ir, so any level or spin that involves that shell is less sure.", "The host was relaxed with its symmetry kept. On a coarser k-mesh that both codes took, VASP's gap with the supercell's PAW files differs from our DFT code's in HSE06 by +0.006 eV (+0.1%), and in DD-RSH-CAM by +0.043 eV (+0.6%). The conduction-band bottom is set by our DFT code's gap, so depths below it from VASP's cells would change by as much against VASP's own.", "DD-RSH-CAM's share of exact exchange comes from the electronic permittivity in r²SCAN, and wasn't made self-consistent. Fitted to the screening in the random-phase approximation on r²SCAN's bands, its inverse range is 1.46 Å⁻¹.", "The search can still miss a lower structure. In 91 settled defects of a random sample, twelve further random starting structures at each charge that they held lowered the least energy at some Fermi level by over 0.1 eV in 11, in r²SCAN's first supercell. The median of those falls was 0.4 eV (17% of the gap), and the largest 1.9 eV. Counting unstable charges too, 27 of 424 states fell by over 0.1 eV. This record's values include no such further random structures.", "To scale any error here, 0.1 eV is 1.6% of this crystal's gap in HSE06. The tests and other runs of ours that the methods' notes cite mostly used earlier builds of the programs."], "on r²SCAN": ["At a charge of +3, HSE06's search found another spin lower, by up to 0.51 eV. That may not have been run or counted in r²SCAN, so its energy there may be too high, and a level wrong or missing.", "Aligned by the mean electrostatic potential, HSE06's valence-band top lies 0.71 eV below r²SCAN's, and its conduction-band bottom 0.09 eV above r²SCAN's, whose gap is 5.33 eV with the supercell's settings. Unless it is said below, a deep level stays put while those edges move, so its depth changes by that edge's shift.", "At a charge of −1, it has 5 N at 1.90 to 2.30 Å, where Si had 4 N at 1.74 Å, and lies 0.4 Å off the site. At a charge of −2, with one unpaired electron and 72% of the atoms' spin on one Ir, it has 5 N at 2.04 to 2.27 Å, where Si had 4 N at 1.74 Å, and lies 0.5 Å off the site. At a charge of 0, with one unpaired electron and 68% of the atoms' spin on one Ir, it has 4 N at 1.89 to 2.06 Å, where Si had 4 N at 1.74 Å, and lies 0.3 Å off the site. At a charge of +1, it has 4 N at 1.85 to 2.05 Å, where Si had 4 N at 1.74 Å, and lies 0.3 Å off the site. At a charge of −3, it has 4 N at 2.00 to 2.27 Å and 1 Si at 2.31 Å, where Si had 4 N at 1.74 Å, and lies 0.6 Å off the site, and one N atom has moved 1.1 Å away from the defect's site.", "Of that relaxation, 0.24 eV is the correction for the cell's size, mostly for the ions' polarisation beyond it. The motion and its forces are only those within the cell. By the forces that set off that motion, the phonons' mean energy is 81 meV, and so the Huang–Rhys factor is 10. That makes the band 0.61 eV wide at half its height in the cold, and 0.64 eV at 300 K. The two states' parabolas cross 2.0 eV up, which is the classical barrier to capture without light. Any error in HSE06's gap passes into these energies. Stiff modes rule the phonons' mean energy, so the Huang–Rhys factor is a lower bound. This isn't the light of a transition within Ir's own d or f shells, which wasn't calculated. The hole is taken from its band's edge, though by this method it first traps itself in this crystal, by perhaps 0.29 eV, which would lower the zero-phonon line by as much. In our tests of an earlier version of this method in GaN, emission peaks were 0.15 to 0.9 eV too low, or 4 to 26% of its gap.", "Where Ir has a partly filled d or f shell, its levels are less sure, since r²SCAN misplaces such a shell. The spin isn't settled, since with two unpaired electrons the charge of −1 lies only about 0.03 eV higher than with none. That near the valence-band top, and at so high a charge, (+2/+1) may not lie in the gap at all, given the error of the correction for the cell's size. At a charge of −5 the correction for the cell's size is 5.5 eV. It takes the charge as a point, and hasn't been tested here at so high a charge, so what rests on that state is less sure than usual.", "With the Fermi level at the valence-band top, the formation energy is 5.35 eV at a charge of +3. By these runs that charge is never stable, and in a larger cell the defect may not keep it.", "N₂ is taken as no richer than at 1000 K and 1 bar, and all else is at 0 K. With the Fermi level less than 0.40 eV below the conduction-band bottom its energy is below zero, so it would form until it had pushed the Fermi level back.", "The size correction reaches 5.5 eV, so the energy at a charge of −3, −4 and −5 is less sure. The level (+2/+1) lies inside r²SCAN's own valence band, and would leave the gap if it moved with that edge to HSE06's. By this method, the last hole at a charge of +2 is bound hardly more deeply, if at all, than one that traps itself in the perfect crystal, which gains perhaps 0.29 eV with its self-interaction avoided. So it may belong or pass to the host, and that charge may not be stable. The charge −2 is stable by only 0.09 eV, which is within this method's error, so it may not be stable at all. Its structure at a charge of +2, −4 and −5 isn't described here, and may differ by bonds that are broken or made. HSE06 often makes so wide a gap too narrow, by a few tenths of an eV or, in the widest, by over 2 eV, so levels may lie further from one edge or both than is given, and one just inside the true gap may be missed. The edges' error also passes into the formation energies of charged states, and of those with a shallow or localised carrier.", "The chemical potentials rest on energies at 0 K in r²SCAN, by our DFT code, of the elements, the host and any competing phases, each relaxed within its symmetry and searched for lower magnetic states in small cells. Those phases were picked from lists of known and predicted crystals by earlier calculations and learned potentials' estimates, so one may have been missed. Unmeasured cells that seem to be only the host with a little of the guest weren't counted.", "The potentials depend on a compound of which our lists have no measured structure. If it isn't really so stable, the defect would usually cost less."], "on HSE06": ["Our DFT code then relaxed the perfect cell and eleven of the defect's structures in HSE06, on the same lattice. The perfect cell's atoms moved by up to 0.01 Å, which gained 0.01 eV, and the defect's structures were given the same moves beforehand. The valence-band top and the gap of 6.13 eV are HSE06's by our DFT code for the crystal's own cell, whose atoms were relaxed likewise, but on a k-mesh and with its symmetry kept. That hardly changed the gap.", "At each structure's end our DFT code searched for a lower electronic state, with the net spin free. The atoms were held in that search, so it can miss a state that is lower only once they have moved. At a charge of +3 the state that counts is that search's, with two unpaired electrons, and lies 0.51 eV below the state with no net spin from which the search began, which is part of its gain on relaxing.", "As the Fermi level rises through the gap, the defect's charge goes from +1 to 0, then −1, then −2, then −3, then −4, then −5. (+1/0) lies 2.15 eV above the valence-band top and 3.98 eV below the conduction-band bottom. (0/−1) lies 3.20 eV above the valence-band top and 2.93 eV below the conduction-band bottom. (−1/−2) lies 4.29 eV above the valence-band top and 1.84 eV below the conduction-band bottom. (−2/−3) lies 4.50 eV above the valence-band top and 1.63 eV below the conduction-band bottom. (−3/−4) lies 4.99 eV above the valence-band top and 1.14 eV below the conduction-band bottom. (−4/−5) lies 5.44 eV above the valence-band top and 0.70 eV below the conduction-band bottom.", "At a charge of −1, it has 5 N at 1.87 to 2.26 Å, where Si had 4 N at 1.74 Å, and lies 0.4 Å off the site. At a charge of 0, with one unpaired electron and 57% of the atoms' spin on one Ir, it has 4 N at 1.86 to 2.04 Å, where Si had 4 N at 1.74 Å, and lies 0.4 Å off the site. At a charge of −2, with one unpaired electron and 61% of the atoms' spin on one Ir, it has 5 N at 2.02 to 2.24 Å, where Si had 4 N at 1.74 Å, and lies 0.5 Å off the site. At a charge of +1, it has 4 N at 1.83 to 2.03 Å, where Si had 4 N at 1.74 Å, and lies 0.3 Å off the site. At a charge of −3, it has 4 N at 1.99 to 2.26 Å and 1 Si at 2.31 Å, where Si had 4 N at 1.74 Å, and lies 0.6 Å off the site, and one N atom has moved 1.0 Å away from the defect's site.", "The defect's own relaxation in HSE06 gained 0.58 eV at +3, 0.15 eV at +2, 0.06 eV at +1, 0.05 eV at 0, 0.05 eV at −1, 0.03 eV at −2, 0.03 eV at −3, 0.02 eV at −4 and 0.01 eV at −5.", "At a charge of −1 the defect can capture a hole from the valence-band top, which frees 3.20 eV. The atoms then move, by 1.8 amu^½ Å in mass-weighted distance, and give 0.81 eV to phonons, so the emission peaks at 2.40 eV. Of that relaxation, 0.24 eV is the correction for the cell's size, mostly for the ions' polarisation beyond it. The motion and its forces are only those within the cell. By the forces that set off that motion, the phonons' mean energy is 86 meV, and so the Huang–Rhys factor is 9.4. That makes the band 0.62 eV wide at half its height in the cold, and 0.64 eV at 300 K. The two states' parabolas cross 1.8 eV up, which is the classical barrier to capture without light. Any error in HSE06's gap passes into these energies. Stiff modes rule the phonons' mean energy, so the Huang–Rhys factor is a lower bound. This isn't the light of a transition within Ir's own d or f shells, which wasn't calculated. This hybrid's light, as it's calculated here, wasn't checked against measurement.", "Where Ir has a partly filled d or f shell, its levels are less sure, since its starting structures and spins come from semilocal functionals, and a hybrid too can misplace such a shell. At a charge of −5 the correction for the cell's size is 5.6 eV. It takes the charge as a point, and hasn't been tested here at so high a charge, so what rests on that state is less sure than usual.", "The charge −2 is stable by only 0.10 eV, which is within this method's error, so it may not be stable at all. HSE06 often makes so wide a gap too narrow, by a few tenths of an eV or, in the widest, by over 2 eV, so levels may lie further from one edge or both than is given, and one just inside the true gap may be missed."], "on DD-RSH-CAM": ["Our DFT code then relaxed the perfect cell and eleven of the defect's structures in DD-RSH-CAM, on the same lattice. The perfect cell's atoms moved by up to 0.02 Å, which gained 0.04 eV, and the defect's structures were given the same moves beforehand. The valence-band top and the gap of 7.26 eV are DD-RSH-CAM's by our DFT code for the crystal's own cell, whose atoms were relaxed likewise, but on a k-mesh and with its symmetry kept. That widened the gap by 0.02 eV. DD-RSH-CAM's share of exact exchange falls from 100% at short range to 25% at long range, which is the inverse of the crystal's electronic permittivity, and is half way between at 0.3 Å.", "At each structure's end our DFT code searched for a lower electronic state, with the net spin free. The atoms were held in that search, so it can miss a state that is lower only once they have moved. At a charge of +3 the state that counts is that search's, with two unpaired electrons, and lies 1.00 eV below the state with no net spin from which the search began, which is part of its gain on relaxing.", "As the Fermi level rises through the gap, the defect's charge goes from +2 to +1, then 0, then −1, then −2, then −3, then −4, then −5. (+2/+1) lies 0.22 eV above the valence-band top and 7.05 eV below the conduction-band bottom. (+1/0) lies 2.64 eV above the valence-band top and 4.62 eV below the conduction-band bottom. (0/−1) lies 3.82 eV above the valence-band top and 3.44 eV below the conduction-band bottom. (−1/−2) lies 4.92 eV above the valence-band top and 2.34 eV below the conduction-band bottom. (−2/−3) lies 5.42 eV above the valence-band top and 1.84 eV below the conduction-band bottom. (−3/−4) lies 5.68 eV above the valence-band top and 1.58 eV below the conduction-band bottom. (−4/−5) lies 6.24 eV above the valence-band top and 1.02 eV below the conduction-band bottom.", "That puts (+2/+1) 6.07 eV, (+1/0) 3.83 eV, (0/−1) 2.74 eV, (−1/−2) 1.80 eV, (−2/−3) 1.63 eV, (−3/−4) 1.12 eV and (−4/−5) 0.54 eV below HSE06's conduction-band bottom.", "At a charge of −1, it has 5 N at 1.87 to 2.26 Å, where Si had 4 N at 1.74 Å, and lies 0.4 Å off the site. At a charge of 0, with one unpaired electron and 59% of the atoms' spin on one Ir, it has 4 N at 1.85 to 2.04 Å, where Si had 4 N at 1.74 Å, and lies 0.4 Å off the site. At a charge of −2, with one unpaired electron and 66% of the atoms' spin on one Ir, it has 5 N at 2.00 to 2.24 Å, where Si had 4 N at 1.74 Å, and lies 0.5 Å off the site. At a charge of +1, it has 4 N at 1.82 to 2.03 Å, where Si had 4 N at 1.74 Å, and lies 0.3 Å off the site. At a charge of −3, it has 4 N at 2.00 to 2.27 Å and 1 Si at 2.32 Å, where Si had 4 N at 1.74 Å, and lies 0.6 Å off the site, and one N atom has moved 1.0 Å away from the defect's site.", "The defect's own relaxation in DD-RSH-CAM gained 1.09 eV at +3, 0.22 eV at +2, 0.08 eV at +1, 0.06 eV at 0, 0.06 eV at −1, 0.06 eV at −2, 0.05 eV at −3, 0.04 eV at −4 and 0.05 eV at −5.", "At a charge of −1 the defect can capture a hole from the valence-band top, which frees 3.82 eV. The atoms then move, by 1.7 amu^½ Å in mass-weighted distance, and give 0.82 eV to phonons, so the emission peaks at 2.99 eV. Of that relaxation, 0.24 eV is the correction for the cell's size, mostly for the ions' polarisation beyond it. The motion and its forces are only those within the cell. By the forces that set off that motion, the phonons' mean energy is 89 meV, and so the Huang–Rhys factor is 9.2. That makes the band 0.64 eV wide at half its height in the cold, and 0.66 eV at 300 K. The two states' parabolas cross 2.7 eV up, which is the classical barrier to capture without light. Any error in DD-RSH-CAM's gap passes into these energies. Stiff modes rule the phonons' mean energy, so the Huang–Rhys factor is a lower bound. This isn't the light of a transition within Ir's own d or f shells, which wasn't calculated. This hybrid's light, as it's calculated here, wasn't checked against measurement.", "Where Ir has a partly filled d or f shell, its levels are less sure, since its starting structures and spins come from semilocal functionals, and a hybrid too can misplace such a shell. That near the valence-band top, and at so high a charge, (+2/+1) may not lie in the gap at all, given the error of the correction for the cell's size. At a charge of −5 the correction for the cell's size is 5.6 eV. It takes the charge as a point, and hasn't been tested here at so high a charge, so what rests on that state is less sure than usual.", "In the study in r²SCAN, the last hole at a charge of +2 is bound hardly more deeply, if at all, than one that traps itself in the perfect crystal, which gains perhaps 0.29 eV with its self-interaction avoided. So it may belong or pass to the host, and that charge may not be stable.", "The search can miss holes that are trapped on separate anions, and the hybrid was given a further start for them only where its notes say so, on one choice of atoms. So a state with several holes may lie lower than any here, by some tenths of an eV or more, which would move or add levels on the valence band's side."]}, "run_times": ["HSE06 single point, with a search for lower states, in our DFT code, 2 runs (84 atoms): 182 to 668 s each on 8 vCPUs (AMD EPYC, Intel Xeon).", "HSE06 relaxation, with a search for lower states, in our DFT code, 12 runs (84 atoms): 106 to 2,156 s each on 8 vCPUs (AMD EPYC, Intel Xeon).", "HSE06 band edges of the host in our DFT code (28 atoms): 16 s on 16 vCPUs (AMD EPYC).", "HSE06 relaxation of the host's own cell in our DFT code (28 atoms): 45 s on 8 vCPUs (AMD EPYC).", "HSE06 band edges of the host in our DFT code (28 atoms): 135 s on 8 vCPUs (Intel Xeon).", "DD-RSH-CAM single point, with a search for lower states, in our DFT code, 2 runs (84 atoms): 237 to 664 s each on 8 vCPUs (AMD EPYC, Intel Xeon).", "DD-RSH-CAM relaxation, with a search for lower states, in our DFT code, 12 runs (84 atoms): 117 to 2,634 s each on 8 vCPUs (AMD EPYC, Intel Xeon).", "DD-RSH-CAM band edges of the host in our DFT code (28 atoms): 34 s on 16 vCPUs (AMD EPYC).", "DD-RSH-CAM relaxation of the host's own cell in our DFT code (28 atoms): 90 s on 8 vCPUs (AMD EPYC).", "DD-RSH-CAM band edges of the host in our DFT code (28 atoms): 92 s on 8 vCPUs (AMD EPYC).", "HSE06 single point of a reference in our DFT code, 2 runs (1 to 2 atoms): 13 to 52 s each on 8 vCPUs (AMD EPYC).", "r²SCAN single point, with a search for lower states, in our DFT code, 9 runs (84 atoms): 27 to 198 s each on 8 vCPUs (AMD EPYC, Intel Xeon).", "r²SCAN single point of a reference in our DFT code, 2 runs (1 to 2 atoms): 2 to 5 s each on 8 vCPUs (AMD EPYC).", "G₀W₀ of the host in our DFT code (28 atoms): 13 s on 16 vCPUs (AMD EPYC).", "G₀W₀ of a doped supercell in our DFT code, 4 runs (84 atoms): 56 to 96 s each on 16 vCPUs (Intel Xeon)."]}